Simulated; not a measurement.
{"formula": "Ti2Mn4Ge3C3", "space_group": "C2/c", "property": "altermagnetism and spin splitting", "method": {"name": "r²SCAN", "program": "dft", "known_error": "Its classing of a given order agreed with a second analysis for all 137 antiferromagnets in our tests, so it is as sure as the calculated order and structure."}, "notes": ["The remaining notes are on the crystal's structure and ground state.", "r²SCAN can give a metal moments that are too large, or that the real one lacks, and can choose the wrong order."], "structure": {"cell": {"a": 9.109, "b": 5.17, "c": 12.853, "beta": 103.81}, "sites": [["Ti", "8f", 0.0521, 0.0838, 0.9072], ["Mn", "8f", 0.1145, 0.4183, 0.0879], ["Mn", "8f", 0.2197, 0.4172, 0.4125], ["Ge", "4e", 0, 0.5587, 0.25], ["Ge", "8f", 0.1787, 0.0923, 0.2504], ["C", "4c", 0.25, 0.25, 0], ["C", "8f", 0.0827, 0.2488, 0.4998]], "relaxed_in": "r²SCAN", "starting_structure": "a calculated one from the Open Quantum Materials Database"}, "values": {"is_altermagnet": false, "largest_spin_moment_within_a_sphere_μB": 2.72, "best_other_order_less_best_altermagnet_meV_per_magnetic_atom": -58}, "ground_state": {"method": "r²SCAN", "program": "dft", "energy_above_hull_meV_per_atom": 102, "magnetic_order": "antiferromagnetic"}, "notes_on_the_results": {"notes": ["In the calculated order, spins are opposed in all of the Mn2–Mn2 pairs at 2.79 Å and in all of the Mn1–Mn1 pairs at 2.81 Å. An element's sites are numbered as they come in the structure. The real crystal's pattern can be another.", "It isn't an altermagnet, since an inversion takes one spin's atoms to the other's, which makes the two spins' bands the same at every k-point. Of the orders that were searched, the best altermagnet lies 58 meV per Mn higher. That compares the best order of each sort on the structure and k-points of the search's rougher runs, and so leaves out what each gains by relaxing."]}}